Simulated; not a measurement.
{"formula": "KBaPO4", "space_group": "Pnma", "property": "Bader charges", "method": {"name": "r²SCAN, with Bader's analysis of the density", "program": "our DFT code", "known_error": "In our tests on over 100 crystals, our DFT code's and VASP's mean charges of an element differed by 0.01 e in the median, and by about 0.3 e at most, in perchlorates, where our DFT code's match a calculation with all the electrons."}, "notes": ["A Bader charge is not an oxidation state: in a salt it's usually smaller, and in an alloy it also counts how the atoms share the space.", "Our own script averages the atoms' charges, and gives any maximum of the density on a bond between two like atoms of a non-metal or metalloid to those atoms.", "The remaining notes are on the crystal's structure and ground state.", "The gap in r²SCAN is typically 20 to 30% too narrow, by our tests."], "values": {"mean_charges_e": {"K": 0.87, "Ba": 1.66, "P": 3.84, "O": -1.59}, "mean_basin_volumes_Å3": {"K": 18.7, "Ba": 23.2, "P": 2.8, "O": 16.1}}, "structure": {"cell": {"a": 7.713, "b": 5.661, "c": 10.004}, "sites": [["K", "4c", 0.1606, 0.25, 0.0853], ["Ba", "4c", 0.4902, 0.25, 0.8062], ["P", "4c", 0.2362, 0.25, 0.4178], ["O", "4c", 0.0354, 0.25, 0.4152], ["O", "4c", 0.3016, 0.25, 0.5645], ["O", "8d", 0.1966, 0.5261, 0.8467]], "relaxed_in": "r²SCAN", "starting_structure": "a measured one from the Crystallography Open Database"}, "ground_state": {"method": "r²SCAN", "program": "our DFT code", "energy_above_hull_meV_per_atom": 0, "magnetic_order": "none"}, "run_times": {"this_property": ["Our DFT code, r²SCAN single point with Bader charges (28 atoms, 90 k-points): 15 s on 16 vCPUs (AMD EPYC)."]}}